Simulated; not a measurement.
{"formula": "Sr2Sb2O5", "space_group": "Pnma", "property": "electric field gradients and quadrupole couplings", "method": {"name": "r²SCAN", "program": "dft", "known_error": "In our tests on 74 crystals, 83 quadrupole couplings of various elements lay typically 10% from the measured ones, and within 25% four times in five, though small ones can be far off."}, "notes": ["The gradients are for atoms at rest. Vzz is the tensor's principal value of largest size. A coupling is the size of eQVzz/h, for the isotope's tabulated quadrupole moment Q (Stone, IAEA, INDC(NDS)-0833, 2021). A site's number counts its element's sites in the structure's order.", "Spin–orbit coupling is left out, which can move the gradients at and beside Sb. In our tests it moved some heavy elements' by next to nothing, and Bi's in Bi₂Se₃ by over half.", "The remaining notes are on the crystal's structure and ground state.", "The gap in r²SCAN is typically 20 to 30% too narrow, by our tests."], "values": {"sites": {"Sr1": {"Vzz_1e21_V_per_m2": 8.69, "asymmetry": 0.19, "isotope": "87Sr", "quadrupole_coupling_size_MHz": 64.1, "highest_NQR_line_MHz": 10.6}, "Sr2": {"Vzz_1e21_V_per_m2": 4.56, "asymmetry": 0.18, "isotope": "87Sr", "quadrupole_coupling_size_MHz": 33.6, "highest_NQR_line_MHz": 5.59}, "Sb1": {"Vzz_1e21_V_per_m2": -35.2, "asymmetry": 0.45, "Vzz_axis": "at 53° to its shortest bond (to O)", "isotope": "121Sb", "quadrupole_coupling_size_MHz": 462, "highest_NQR_line_MHz": 134}, "Sb2": {"Vzz_1e21_V_per_m2": -34.9, "asymmetry": 0.47, "Vzz_axis": "at 53° to its shortest bond (to O)", "isotope": "121Sb", "quadrupole_coupling_size_MHz": 458, "highest_NQR_line_MHz": 132}, "O1": {"Vzz_1e21_V_per_m2": 10.2, "asymmetry": 0.23, "isotope": "17O", "quadrupole_coupling_size_MHz": 6.3, "highest_NQR_line_MHz": 1.87}, "O2": {"Vzz_1e21_V_per_m2": 7.41, "asymmetry": 0.18, "isotope": "17O", "quadrupole_coupling_size_MHz": 4.59, "highest_NQR_line_MHz": 1.37}, "O3": {"Vzz_1e21_V_per_m2": 7.4, "asymmetry": 0.21, "isotope": "17O", "quadrupole_coupling_size_MHz": 4.58, "highest_NQR_line_MHz": 1.36}}}, "structure": {"cell": {"a": 14.174, "b": 6.091, "c": 7.637}, "sites": [["Sr", "4c", 0.0616, 0.25, 0.1245], ["Sr", "4c", 0.0702, 0.25, 0.6261], ["Sb", "4c", 0.3154, 0.25, 0.3777], ["Sb", "4c", 0.3207, 0.25, 0.8765], ["O", "4c", 0.2724, 0.25, 0.6286], ["O", "8d", 0.0864, 0.5181, 0.3693], ["O", "8d", 0.0915, 0.5183, 0.8806]], "relaxed_in": "r²SCAN", "starting_structure": "a guess, made by putting other elements into another crystal's structure, and relaxing or resizing it with learned potentials"}, "ground_state": {"method": "r²SCAN", "program": "dft", "energy_above_hull_meV_per_atom": 0, "magnetic_order": "none"}, "notes_on_the_results": {"notes": ["By Löwdin's projections, Sb1's p orbital along the axis of Vzz holds 0.91 electrons, and the two across it 0.58 each on average; Sb2's p orbital along the axis of Vzz holds 0.91 electrons, and the two across it 0.58 each on average. These counts move charge from anions to cations, so they compare only between sites with like neighbours, and to about 0.03 electron. In our tests such counts followed large changes of a gradient, but not always those of about 10%."]}, "run_times": {"this_property": ["r²SCAN single point with electric field gradients (36 atoms, 60 k-points): 16 s on 16 vCPUs (AMD EPYC).", "r²SCAN single point (36 atoms, 60 k-points): 25 s on 16 vCPUs (AMD EPYC).", "Together these used 11 vCPU-minutes."]}}